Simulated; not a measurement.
{"formula": "Ag2BeSnSe4", "space_group": "I-4", "property": "point defect", "of": {"defect": "Ag vacancy", "site": ["Ag", "2a", 0, 0, 0]}, "method": {"name": "HSE06 supercell at one k-point, with the atoms held where r²SCAN+rVV10 left them after a search in PBEsol, and corrected for its size", "program": "VASP 6.6.1, with our DFT code for the band gap and the permittivities, and pydefect 0.10.1 for the correction", "known_error": "This sort of defect wasn't checked systematically, but donors' levels deeper than 0.1 eV were 0.3 eV from measured ones on average, and anion vacancies' 0.5 eV."}, "notes": ["Charges from +1 to −1 were calculated, in a supercell of 48 atoms whose images lie 10.9 Å apart. There, at one mean-value k-point, away from Γ, VASP relaxed seven defect structures with PBEsol, and then, with r²SCAN+rVV10, the best at each charge that the defect held. A relaxation stops, often at its first step in the second functional, once it is predicted to gain under 4 meV more in the first or 8 meV in the second, and that gain is counted. One that runs out of steps may have up to 50 meV left. The size correction (after Kumagai and Oba) uses a static permittivity of 10.9 to 11.1 by axis. Of two sites it is on the one that is lowest at a charge of −1, by 0.08 eV in PBEsol. Its other charges were started only there, and on another site its levels may differ.", "A shallow level's depth isn't the hybrid's own, since the model takes its mass and permittivity from the study in r²SCAN.", "The remaining notes are on the crystal's structure and ground state.", "r²SCAN+rVV10 puts Cu's and Ag's filled d levels too high, so such a compound's gap is typically 0.6 to 1.1 eV too narrow, and can close."], "caution": "Some of these results are doubtful; see the notes after them.", "values": {"host_band_gap_eV": 1.43, "stable_charges": [0, -1], "transition_levels": [{"charges": "0/-1", "above_valence_band_eV": 0.06, "below_conduction_band_eV": 1.37, "kind": "shallow acceptor"}]}, "structure": {"cell": {"a": 5.965, "c": 10.844}, "sites": [["Ag", "2a", 0, 0, 0], ["Ag", "2c", 0, 0.5, 0.25], ["Be", "2b", 0, 0, 0.5], ["Sn", "2d", 0, 0.5, 0.75], ["Se", "8g", 0.2159, 0.227, 0.6127]], "relaxed_in": "r²SCAN+rVV10", "starting_structure": "a calculated one from the Alexandria database"}, "ground_state": {"method": "r²SCAN+rVV10", "program": "our DFT code", "energy_above_hull_meV_per_atom": 15, "magnetic_order": "none"}, "notes_on_the_results": {"notes": ["VASP then ran HSE06 on two of the defect's structures and on the perfect cell, with the atoms held. Those are the states that were stable in r²SCAN or might become so, and the hybrid hasn't tested any other charge. The valence-band top is the perfect cell's highest level, moved by r²SCAN's step from its k-point to the true top, and the gap of 1.4 eV is HSE06's by our DFT code. These values leave out spin–orbit coupling, which narrows the ground state's gap by 0.04 eV.", "As the Fermi level rises through the gap, the defect's charge goes from 0 to −1. (0/−1) is shallow: no deeper state of its hole was found, and a hydrogen-like model with a calculated band mass of 0.56 free-electron masses binds it by roughly 0.063 eV. No positive state was found to be stable in the gap.", "Counting from the valence-band top, the study from r²SCAN+rVV10's energies, in the same gap, has (0/−1) shallow, about 0.063 eV from the valence-band top by a hydrogen-like model.", "At a charge of −1, its 4 nearest Se (at first 2.65 Å away) move about 0.2 Å inwards.", "In HSE06 some of the charge is in a band at a charge of 0, so that state is left out.", "These further numbers aren't settled. A state at a charge of 0 isn't counted, since some of the charge is in a band. If it is counted, then by HSE06's own states, at 0 and −1, (0/−1) lies 0.07 eV above the valence-band top. The energy of so spread a hole depends on the cell. At its one k-point, the perfect crystal's highest filled level lies 0.13 eV below the valence-band top, and the hole gains up to 0.11 eV by exchange with itself."]}, "run_times": {"this_property": ["Our DFT code, r²SCAN single point, 2 runs (8 atoms): 10 s (4×4×4 k-mesh) and 19 s (200 k-points) on 4 vCPUs (AMD EPYC).", "Our DFT code, r²SCAN single point with band energies, 3 runs (8 atoms): from 12 s (5×5×5 k-mesh, bands at 4 k-points) to 32 s (128 k-points, bands at 97 k-points) on 4 vCPUs (AMD EPYC), summing to 59 s.", "Our DFT code, HSE06 single point with band energies (8 atoms, 75 k-points, bands at 2 k-points): 68 s on 16 vCPUs (AMD EPYC).", "Our DFT code, r²SCAN DFPT Γ-point phonons, permittivity and Born charges with their ground state (8 atoms, 128 k-points, 9×9×9 k-mesh for the density and further k-points of its own for the field's response): 1.9 min on 16 vCPUs (AMD EPYC).", "pydefect, finite-size charge corrections, 7 runs: 2 to 3 s each on 4 vCPUs, summing to 15 s.", "Its runs, timed or not, include those on the perfect crystal, and the semilocal search for the defect's structures."]}}